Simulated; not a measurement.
{"formula": "Zn3InGaO6", "space_group": "R3m", "property": "point defect", "of": {"defect": "interstitial H"}, "method": {"name": "HSE06 supercell at one k-point, with the atoms held where r²SCAN left them after a search in PBEsol, and corrected for its size", "program": "VASP 6.6.1, with our DFT code for the band gap and the permittivities, and pydefect 0.10.1 for the correction", "known_error": "Hydrogen's levels were 0.09 eV from measured ones on average in eight semiconductors."}, "notes": ["Charges from +1 to −1 were calculated, in a supercell of 99 atoms whose images lie 9.9 Å apart. There, at one mean-value k-point, away from Γ, VASP relaxed twelve defect structures with PBEsol, and then, with r²SCAN, the best at each charge that the defect held. A relaxation stops, often at its first step in the second functional, once it is predicted to gain under 4 meV more in the first or 8 meV in the second, and that gain is counted. One that runs out of steps may have up to 50 meV left. The size correction (after Kumagai and Oba) uses a static permittivity of 9.6 to 11.5 by axis.", "Only its likeliest places were calculated, so a lower one may have been missed. Only the nearest neighbours are listed, so longer bonds may be left out.", "The remaining notes are on the crystal's structure and ground state.", "The gap of an oxide of Zn, Cd, In or tetravalent Sn in r²SCAN is often half the real one."], "caution": "Some of these results are doubtful; see the notes after them.", "structure": {"cell": {"a": 3.288, "c": 41.393}, "sites": [["Zn", "3a", 0, 0, 0], ["Zn", "3a", 0, 0, 0.1243], ["Zn", "3a", 0, 0, 0.5197], ["In", "3a", 0, 0, 0.2599], ["Ga", "3a", 0, 0, 0.3955], ["O", "3a", 0, 0, 0.0624], ["O", "3a", 0, 0, 0.1719], ["O", "3a", 0, 0, 0.3481], ["O", "3a", 0, 0, 0.4431], ["O", "3a", 0, 0, 0.5671], ["O", "3a", 0, 0, 0.9528]], "relaxed_in": "r²SCAN", "starting_structure": "a calculated one from the Materials Project"}, "values": {"host_band_gap_eV": 2.8, "stable_charges": [1, 0], "transition_levels": [{"charges": "+1/0", "above_valence_band_eV": 2.77, "below_conduction_band_eV": 0.03, "kind": "shallow donor"}]}, "ground_state": {"method": "r²SCAN", "program": "our DFT code", "energy_above_hull_meV_per_atom": 14, "magnetic_order": "none"}, "notes_on_the_results": {"notes": ["VASP then ran HSE06 on two of the defect's structures and on the perfect cell, with the atoms held. Those are the states that were stable in r²SCAN or might become so, and the hybrid hasn't tested any other charge. The valence-band top is the perfect cell's highest level, moved by r²SCAN's step from its k-point to the true top, and the gap of 2.8 eV is HSE06's by our DFT code.", "As the Fermi level rises through the gap, the defect's charge goes from +1 to 0. (+1/0) is shallow: no deeper state of its electron was found, and a hydrogen-like model with a calculated band mass of 0.23 free-electron masses binds it by roughly 0.03 eV. No negative state was found to be stable in the gap.", "Counting from the valence-band top, the study from r²SCAN's energies, in the same gap, has (+1/0) shallow, about 0.03 eV from the conduction-band bottom by a hydrogen-like model.", "At a charge of +1, it has 1 O at 0.97 Å.", "In HSE06 some of the charge is in a band at a charge of 0, so that state is left out.", "These further numbers aren't settled. A state at a charge of 0 isn't counted, since some of the charge is in a band. If it is counted, then by HSE06's own states, at +1 and 0, (+1/0) lies 1.02 eV inside the conduction band. The energy of so spread an electron depends on the cell. At its one k-point, the perfect crystal's lowest empty level lies 1.24 eV above the conduction-band bottom, and the electron gains up to 0.11 eV by exchange with itself.", "A shallow level's depth isn't the hybrid's own, since the model takes its mass and permittivity from the study in r²SCAN. HSE06 often makes so wide a gap too narrow, by a few tenths of an eV or, in the widest, by over 2 eV, so levels may lie further from one edge or both than is given, and one just inside the true gap may be missed."]}, "run_times": {"this_property": ["Our DFT code, r²SCAN single point (11 atoms, 100 k-points): 7 s on 4 vCPUs (Intel Xeon Platinum 8488C).", "Our DFT code, HSE06 single point with band energies (11 atoms, 100 k-points, bands at 1 k-point): 48 s on 16 vCPUs (AMD EPYC).", "Our DFT code, r²SCAN single point with band energies (11 atoms, 169 k-points, bands at 4 k-points): 10 s on 4 vCPUs (AMD EPYC).", "Our DFT code, r²SCAN DFPT Γ-point phonons, permittivity and Born charges with their ground state (11 atoms, 128 k-points, further k-points of its own for the field's response): 62 s on 16 vCPUs (AMD EPYC).", "pydefect, finite-size charge corrections, 13 runs: 2 to 3 s each on 4 vCPUs, summing to 28 s.", "Its runs, timed or not, include those on the perfect crystal, and the semilocal search for the defect's structures."]}}